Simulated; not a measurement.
{"formula": "La6PtP2S3", "space_group": "C2/m", "property": "magnetic moments under pressure", "method": {"name": "r²SCAN+rVV10, from cells of slightly less and more volume with the shape and atoms relaxed, at 0 K", "program": "dft", "known_error": "In our tests of r²SCAN on three strongly magnetic metals, the net moment's fall with pressure was within 12% of the measured one in two of them, but three times too small in YFe₂, and in 29 crystals whose d ln m/d ln V was 1 or more, another meta-GGA found no magnetic order in half, and typically differed by a factor of two in the rest."}, "notes": ["The values leave out spin–orbit coupling."], "caution": "The crystal's structure or ground state is in some doubt; see the notes after the results.", "structure": {"cell": {"a": 18.403, "b": 4.186, "c": 8.48, "beta": 103.15}, "sites": [["La", "4i", 0.1679, 0, 0.0884], ["La", "4i", 0.1681, 0, 0.5807], ["La", "4i", 0.499, 0, 0.7513], ["Pt", "2a", 0, 0, 0], ["P", "4i", 0.3335, 0, 0.6659], ["S", "2c", 0, 0, 0.5], ["S", "4i", 0.3323, 0, 0.1663]], "relaxed_in": "r²SCAN+rVV10", "starting_structure": "a calculated one from the Alexandria database"}, "values": {"log_moment_slope_with_log_volume": null, "hydrostatic_bulk_modulus_GPa": 78.0}, "ground_state": {"method": "r²SCAN+rVV10", "program": "dft", "energy_above_hull_meV_per_atom": 51, "magnetic_order": "ferromagnetic", "kind_of_order_is_decided_in_this_method": false}, "notes_on_the_results": {"notes": ["With 2% less and more volume (steps of 0.02 in ln V), and the shape and atoms relaxed, in the same magnetic order, the pressure changes by +1.62 and −1.50 GPa, which is a bulk modulus of 78.0 GPa. Each 1% of volume changes a by 0.41%, b by 0.29% and c by 0.30%, and the angles too.", "The moments are too weak for a slope, at 0.036 μB per atom. From the squeezed cell to the stretched one, the integral of the spin density's size is 0.000, 0.036 and 0.045 μB per atom.", "The remaining notes are on the crystal's structure and ground state.", "The magnetic order is undecided, since a rougher run with opposed spins, which are slight within the atomic spheres, ended near or below parallel spins and wasn't followed up. DFT often gives a metal weak moments that the real one lacks, so this one's may not be real.", "The moments vanish in a run with spin–orbit coupling, so the magnetic order that is given may exist only without it."]}, "run_times": {"this_property": ["r²SCAN+rVV10 relaxation in a fixed cell, 12 runs (12 atoms, 288 k-points, spin-polarised): from 76 s to 3.7 min (both of those: 4 steps) on 16 vCPUs (AMD EPYC), summing to 23 min."]}}